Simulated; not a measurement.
{"formula": "Mg2InPN4", "space_group": "Pmn2_1", "property": "phonon spectrum", "method": {"name": "harmonic phonons by finite displacements in r²SCAN", "program": "The DFT code for the forces and phonopy 4.13 for the interpolation, with our own scripts for the force constants and sums", "known_error": "In our tests of r²SCAN on insulators without moments, the highest optical frequency at Γ, without any longitudinal shift, was typically 1.3% from the measured one (91 crystals) and the entropy at 298 K 1.2% (62), with nine in ten within about 6 and 4%, but one soft polar mode was 30% too low."}, "notes": ["The force constants are from frozen waves at 8 distinct wavevectors, on a superlattice that is at least 10 Å across.", "The LO–TO splitting is from Born charges and ε∞ found by perturbation theory with r²SCAN.", "The optical frequencies at Γ are without the shift of the longitudinal modes.", "The sums over the modes are given whether or not the crystal survives to each temperature, and leave out anharmonicity and thermal expansion.", "An instability between the calculated wavevectors could be missed, as could a weak one to a uniform strain.", "The Debye temperature is that of a Debye spectrum with the same mean frequency, and can lie far from the usual one, which rests on the sound waves.", "The dispersion's lines are in the reciprocal axes of the conventional cell, and run from Γ up to the wave that doubles the primitive cell. A point with * is interpolated, which is least sure for the lowest branches, and can make a real mode imaginary. At ζ = 0 the longitudinal modes have their shift for that direction.", "Wavevectors q are in the reciprocal axes of the conventional cell.", "The remaining notes are on the crystal's structure and ground state.", "The gap in r²SCAN is typically 20 to 30% too narrow, by our tests."], "structure": {"cell": {"a": 6.433, "b": 5.662, "c": 5.23}, "sites": [["Mg", "4b", 0.2472, 0.169, 0], ["In", "2a", 0, 0.3522, 0.4981], ["P", "2a", 0, 0.676, 0.9925], ["N", "2a", 0, 0.3938, 0.0828], ["N", "2a", 0, 0.6898, 0.6775], ["N", "4b", 0.2078, 0.8188, 0.1046]], "relaxed_in": "r²SCAN", "starting_structure": "a calculated one from the Alexandria database"}, "values": {"has_imaginary_modes": false, "highest_frequency_cm-1": 980, "optical_frequencies_at_gamma_cm-1": [112, 126, 140, 180, 185, 212, 220, 253, 261, 282, 291, 322, 330, 358, 364, 369, 385, 402, 415, 424, 444, 448, 471, 472, 482, 486, 487, 567, 568, 590, 592, 610, 627, 627, 642, 661, 669, 815, 834, 845, 862, 865, 888, 890, 908], "highest_longitudinal_frequency_at_gamma_cm-1": 980, "frequencies_at_zone_boundary_cm-1": {"q = (0, 1/2, 0)": [78, 94, 96, 125, 126, 142, 188, 196, 210, 224, 252, 258, 282, 297, 315, 328, 338, 347, 379, 393, 396, 405, 421, 456, 465, 468, 475, 476, 479, 497, 571, 577, 578, 585, 613, 633, 634, 660, 661, 693, 815, 842, 845, 863, 891, 892, 896, 957], "q = (0, 0, 1/2)": [96, 96, 109, 109, 122, 122, 184, 184, 216, 216, 224, 224, 279, 279, 325, 325, 325, 325, 377, 377, 428, 428, 454, 454, 468, 468, 484, 484, 506, 506, 574, 574, 582, 582, 640, 640, 651, 651, 657, 657, 828, 828, 853, 853, 878, 878, 947, 947], "q = (1/2, 0, 0)": [100, 100, 105, 105, 160, 160, 196, 196, 225, 225, 252, 252, 286, 286, 320, 320, 335, 335, 384, 384, 408, 408, 421, 421, 464, 464, 483, 483, 491, 491, 572, 572, 590, 590, 621, 621, 648, 648, 674, 674, 837, 837, 860, 860, 893, 893, 927, 927], "q = (0, 1/2, 1/2)": [105, 105, 121, 121, 137, 137, 191, 191, 224, 224, 237, 237, 283, 283, 293, 293, 353, 353, 380, 380, 393, 393, 436, 436, 483, 483, 486, 486, 502, 502, 577, 577, 590, 590, 639, 639, 644, 644, 663, 663, 829, 829, 863, 863, 892, 892, 931, 931], "q = (1/2, 1/2, 0)": [111, 111, 123, 123, 143, 143, 204, 204, 234, 234, 272, 272, 308, 308, 317, 317, 334, 334, 362, 362, 391, 391, 412, 412, 462, 462, 484, 484, 493, 493, 577, 577, 594, 594, 625, 625, 633, 633, 679, 679, 833, 833, 872, 872, 893, 893, 917, 917], "q = (1/2, 0, 1/2)": [114, 114, 119, 119, 146, 146, 202, 202, 211, 211, 242, 242, 296, 296, 318, 318, 328, 328, 362, 362, 399, 399, 443, 443, 463, 463, 487, 487, 509, 509, 580, 580, 597, 597, 627, 627, 647, 647, 665, 665, 844, 844, 846, 846, 891, 891, 935, 935], "q = (1/2, 1/2, 1/2)": [119, 119, 124, 124, 145, 145, 208, 208, 239, 239, 264, 264, 277, 277, 288, 288, 365, 365, 371, 371, 394, 394, 398, 398, 479, 479, 488, 488, 507, 507, 570, 570, 585, 585, 630, 630, 657, 657, 667, 667, 858, 858, 870, 870, 873, 873, 924, 924]}, "dispersion_cm-1": {"(ζ, 0, 0)": {"ζ = 0": [0, 0, 0, 112, 126, 140, 180, 191, 212, 220, 253, 261, 282, 292, 322, 331, 358, 364, 369, 402, 415, 418, 424, 444, 448, 471, 472, 482, 486, 491, 567, 567, 590, 594, 610, 627, 642, 661, 665, 669, 834, 845, 862, 865, 888, 890, 908, 940], "ζ = 1/4*": [54, 56, 98, 126, 126, 145, 202, 203, 211, 220, 235, 245, 294, 311, 314, 331, 339, 341, 381, 396, 410, 412, 418, 436, 456, 472, 474, 484, 486, 493, 569, 571, 590, 591, 615, 625, 643, 655, 671, 672, 835, 842, 861, 863, 890, 895, 911, 938], "ζ = 1/2": [100, 100, 105, 105, 160, 160, 196, 196, 225, 225, 252, 252, 286, 286, 320, 320, 335, 335, 384, 384, 408, 408, 421, 421, 464, 464, 483, 483, 491, 491, 572, 572, 590, 590, 621, 621, 648, 648, 674, 674, 837, 837, 860, 860, 893, 893, 927, 927]}, "(0, ζ, 0)": {"ζ = 0": [0, 0, 0, 112, 126, 141, 180, 185, 212, 223, 253, 261, 282, 291, 322, 330, 358, 364, 370, 385, 402, 424, 427, 448, 452, 472, 482, 486, 487, 498, 567, 567, 592, 604, 610, 627, 628, 661, 669, 680, 815, 834, 845, 862, 877, 888, 902, 973], "ζ = 1/4*": [55, 60, 101, 107, 130, 140, 179, 194, 205, 225, 252, 268, 268, 287, 314, 329, 357, 370, 371, 389, 396, 407, 426, 455, 461, 476, 478, 480, 481, 492, 568, 572, 586, 594, 612, 630, 630, 661, 665, 687, 815, 838, 845, 864, 882, 890, 900, 966], "ζ = 1/2": [78, 94, 96, 125, 126, 142, 188, 196, 210, 224, 252, 258, 282, 297, 315, 328, 338, 347, 379, 393, 396, 405, 421, 456, 465, 468, 475, 476, 479, 497, 571, 577, 578, 585, 613, 633, 634, 660, 661, 693, 815, 842, 845, 863, 891, 892, 896, 957]}, "(0, 0, ζ)": {"ζ = 0": [0, 0, 0, 112, 126, 140, 180, 185, 219, 220, 254, 261, 282, 291, 322, 330, 362, 364, 369, 385, 415, 423, 444, 448, 455, 471, 472, 482, 486, 487, 567, 568, 590, 592, 627, 627, 642, 653, 669, 672, 815, 836, 845, 865, 870, 890, 908, 980], "ζ = 1/4*": [65, 65, 105, 116, 127, 127, 183, 185, 205, 207, 229, 246, 270, 292, 316, 333, 344, 365, 368, 383, 415, 429, 444, 456, 459, 476, 476, 486, 491, 497, 568, 573, 586, 588, 634, 634, 643, 648, 664, 669, 818, 840, 841, 862, 872, 886, 920, 971], "ζ = 1/2": [96, 96, 109, 109, 122, 122, 184, 184, 216, 216, 224, 224, 279, 279, 325, 325, 325, 325, 377, 377, 428, 428, 454, 454, 468, 468, 484, 484, 506, 506, 574, 574, 582, 582, 640, 640, 651, 651, 657, 657, 828, 828, 853, 853, 878, 878, 947, 947]}}, "density_of_states": {"bin_width_cm-1": 50, "percent_of_modes": [0, 2, 10, 3, 9, 6, 7, 7, 6, 11, 2, 8, 7, 6, 0, 0, 5, 8, 4, 0]}, "mean_frequency_cm-1": 468, "mean_frequency_by_element_cm-1": {"Mg": 344, "In": 159, "P": 547, "N": 588}, "debye_temperature_of_the_mean_frequency_K": 898, "widest_gap_cm-1": 122, "branch_groups": [{"branches": 6, "range_cm-1": [0, 160], "kinetic_energy_percent": {"In": 79}}, {"branches": 24, "range_cm-1": [179, 509], "kinetic_energy_percent": {"Mg": 45, "N": 38, "P": 12}}, {"branches": 10, "range_cm-1": [567, 693], "kinetic_energy_percent": {"N": 83}}, {"branches": 8, "range_cm-1": [815, 980], "kinetic_energy_percent": {"N": 76, "P": 23}}], "zero_point_energy_meV_per_atom": 87.1, "vibrational_free_energy_meV_per_atom": {"50 K": 87, "100 K": 86, "200 K": 80, "298 K": 69, "600 K": 1, "1000 K": -141}, "vibrational_entropy_J_per_K_mol_atoms": {"50 K": 0.6, "100 K": 2.8, "200 K": 8.5, "298 K": 14.2, "600 K": 27.9, "1000 K": 39.7}, "isochoric_heat_capacity_J_per_K_mol_atoms": {"50 K": 1.6, "100 K": 5.1, "200 K": 11.9, "298 K": 16.5, "600 K": 22.0, "1000 K": 23.8}, "isochoric_specific_heat_at_298_K_J_per_g_K": 0.526, "mean_on_site_force_constant_N_per_m": {"Mg": 191, "In": 238, "P": 668, "N": 324}, "rms_displacement_along_one_axis_at_298_K_Å": {"Mg": 0.07, "In": 0.066, "P": 0.054, "N": 0.068}, "rms_displacement_along_one_axis_at_0_K_Å": {"Mg": 0.049, "In": 0.034, "P": 0.037, "N": 0.051}, "rms_displacement_by_axis_at_298_K_Å": {"Mg": {"a": 0.069, "b": 0.067, "c": 0.073}, "In": {"a": 0.065, "b": 0.066, "c": 0.067}, "P": {"a": 0.054, "b": 0.054, "c": 0.054}, "N": {"a": 0.068, "b": 0.066, "c": 0.069}}}, "ground_state": {"method": "r²SCAN", "program": "dft", "energy_above_hull_meV_per_atom": 8, "magnetic_order": "none"}, "notes_on_the_results": {"notes": ["The zone's boundary is listed only where a wave doubles the cell. The softest mode there has 65% of its kinetic energy on In, 16% on N and 10% on P, and moves the atoms mostly along a. In moves furthest."]}, "run_times": {"this_property": ["r²SCAN single point (16 atoms, 128 k-points): 18 s on 4 vCPUs (AMD EPYC).", "r²SCAN single point, 118 runs: from 7 s (16 atoms, 128 k-points) to 31 s (32 atoms, 64 k-points) on 16 vCPUs (AMD EPYC), summing to 36 min.", "r²SCAN DFPT permittivity and Born charges with their ground state (16 atoms, 96 k-points, further k-points of its own for the field's response): 29 s on 16 vCPUs (AMD EPYC).", "phonopy, phonon spectrum and thermal properties from given force constants (16 atoms): 4 s on 4 vCPUs (AMD EPYC).", "phonopy, phonon density of states from given force constants (16 atoms): 3 s on 4 vCPUs (AMD EPYC).", "phonopy, phonon dispersion from given force constants (16 atoms): 2 s on 4 vCPUs (AMD EPYC).", "Together these used 9.7 vCPU-hours."]}}